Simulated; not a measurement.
{"formula": "Y2Si3O3N4", "space_group": "P-42_1m", "property": "Bader charges", "method": {"name": "r²SCAN, with Bader's analysis of the density", "program": "our DFT code", "known_error": "In our tests on over 100 crystals, our DFT code's and VASP's mean charges of an element differed by 0.01 e in the median, and by about 0.3 e at most, in perchlorates, where our DFT code's match a calculation with all the electrons."}, "notes": ["Sites are numbered by element in the order of the structure's list, and are given only where an element's atoms differ by 0.05 e or more.", "A Bader charge is not an oxidation state: in a salt it's usually smaller, and in an alloy it also counts how the atoms share the space.", "Our own script averages the atoms' charges, and gives any maximum of the density on a bond between two like atoms of a non-metal or metalloid to those atoms.", "The remaining notes are on the crystal's structure and ground state.", "The gap in r²SCAN is typically 20 to 30% too narrow, by our tests."], "values": {"mean_charges_e": {"Y": 2.23, "Si": 3.22, "O": -1.64, "N": -2.3}, "charges_of_unlike_sites_e": {"O1": -1.7, "O2": -1.62}, "mean_basin_volumes_Å3": {"Y": 12.9, "Si": 3.0, "O": 13.6, "N": 16.4}}, "structure": {"cell": {"a": 7.591, "c": 4.903}, "sites": [["Y", "4e", 0.1702, 0.6702, 0.4965], ["Si", "2a", 0, 0, 0], ["Si", "4e", 0.3551, 0.8551, 0.0549], ["O", "2c", 0, 0.5, 0.8165], ["O", "4e", 0.3688, 0.8688, 0.7218], ["N", "8f", 0.0766, 0.1677, 0.7928]], "relaxed_in": "r²SCAN", "starting_structure": "a calculated one from the Materials Project"}, "ground_state": {"method": "r²SCAN", "program": "our DFT code", "energy_above_hull_meV_per_atom": 26, "magnetic_order": "none"}, "run_times": {"this_property": ["Our DFT code, r²SCAN single point with Bader charges (24 atoms, 128 k-points): 44 s on 4 vCPUs (AMD EPYC)."]}}